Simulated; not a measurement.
{"material": "amorphous SiO₂/largely crystalline HfO₂ with an oxide layer of 75% Pr and 25% Sr", "family": "dipole layers between amorphous silica and largely crystalline hafnia", "design": {"dopant": "Sr", "codopant": "Pr", "share": 75}, "added_cations_1e14_per_cm2": {"Pr": 5.44, "Sr": 1.81}, "method": "Learned potentials made this structure. NEP89 quenched the two films, and PET-MAD relaxed them, and then, with every mass set to 25 u, melted the middle of the stack at 5000 K, held it at 3200 K for 4.5 ps, cooled it to 1400 K in 9 ps and then to 100 K, and relaxed it. r²SCAN in our DFT code at 500 eV (PAW, Γ point, dipole correction) then relaxed it for up to 12 steps, towards 0.12 eV/Å. Atoms tagged 0 stayed where the potentials put them, and those tagged 2 moved as one body. The undoped stacks' and crystalline oxides' values were calculated beforehand in our DFT code, with the same PAW files. A threshold shift is the vacuum step of a blank, which is the same stack with a layer of HfO₂, less this stack's. The learned potential is poor for open 4f shells, so it melted La in place of Pr, and only the DFT relaxation tells the two apart. There Pr is trivalent, with its 4f electrons held in the core, so their levels are left out of the gap.", "check_against_measurements": "This method missed its check: for six elements, differences between mean shifts were 0.32 V off, where 0.25 was allowed and predicting no change gives 0.44. That supports a large change's direction, and not its size. The other quantities are unchecked. No measured shift was compared for Pr. Measured with Sr alone, in other stacks: the most negative of five caps of unknown dose (Kirsch et al., Applied Physics Letters, 2008), whose shifts were 0.25 to 0.6 V in size (Sivasubramani et al., VLSI Symposium 2007).", "limits": "There is no silicon channel, gate metal or fixed charge, and the layer was put at the interface by hand. The potentials have no explicit long-range electrostatics. PET-MAD's energies favour large dipoles more than r²SCAN's do, so it probably exaggerates differences between layers. The slab's free faces can set its gap. The melt's height is fixed by an assumed volume for each oxide, which the added thickness mostly repeats.", "note": "This is one small glass. Its step scatters from glass to glass by 0.6 to 1.2 V, depending on the layer, so only the mean of many is a prediction. A state's shares are as our DFT code divides it among the atoms, and another division would give other shares.", "caution": "Some of these results are doubtful; see the notes after them.", "zero_of_the_shifts": "The blank only adds HfO₂ to HfO₂, which should shift nothing, yet its vacuum step lies 0.26 ± 0.05 V from that of the stack with no layer, for an unknown cause. So the zero of these shifts is unsure by about that much, and those from the blank were mostly more negative than the measured ones.", "threshold_shift_of_all_cells_V": {"mean": -0.801, "standard_error": 0.067, "cells": 128, "mean_from_the_stack_with_no_layer": -0.536}, "r2SCAN": {"vacuum_step_hafnia_less_silica_eV": -0.259, "slab_gap_eV": 3.814, "highest_filled_state_shares": {"O": 0.95, "Si": 0.0, "Hf": 0.03, "Sr": 0.01, "Pr": 0.01}, "lowest_empty_state_shares": {"O": 0.62, "Si": 0.11, "Hf": 0.08, "Sr": 0.03, "Pr": 0.17}, "threshold_shift_V": -1.031, "largest_force_left_eV_per_angstrom": 0.056, "dopants": {"Pr": {"effective_coordination_number": 5.79, "oxygen_bond_angstrom": 2.424, "share_of_its_oxygens_on_Si": 0.5, "share_of_its_oxygens_on_Hf": 0.6}, "Sr": {"effective_coordination_number": 3.91, "oxygen_bond_angstrom": 2.423, "share_of_its_oxygens_on_Si": 0.62, "share_of_its_oxygens_on_Hf": 0.25}}, "Si_O_Si_bridges": 41, "oxygens_on_one_Si": 14, "O_O_bonds": 0}, "structure_from_the_learned_potentials": {"cell_angstrom": [10.5, 10.5, 29.0], "elements": "O O O Si O Si Si Si Si O O O Si O O Si O O Si O Si O O Si O Si O Si O Si O O O O O Si O O Si O Si O O O O O O Si O O O O O O O Si O Si Si Si Si O Si O O O O O Si O O O O Hf O Hf Hf O O O O O O O O O Hf Hf O O O Hf O Hf O O O O Hf O Hf O O O Hf O Hf Hf O O O O Hf Hf Hf O Hf Hf O Hf O O O Hf Hf Hf O O O Hf O Hf O O O O O O O O Hf O O O O O Sr O Pr O O Pr O O O Pr Sr O O Pr Pr Pr O", "tags": "1010011110010111110000110000100011111101010100100001000111101011010101002212212212222111212111222221221121112122122111121111221212211121211112221111111111111111111", "positions_angstrom": [[3.642, 5.025, 11.327], [8.64, 5.703, 7.366], [1.896, 9.714, 9.061], [5.654, 4.928, 6.557], [6.681, 10.021, 8.666], [6.271, 1.045, 8.904], [9.645, 8.724, 14.357], [3.997, 6.55, 11.362], [10.468, 5.34, 9.643], [6.353, 4.644, 8.003], [8.553, 8.902, 7.248], [10.047, 7.827, 13.009], [1.719, 0.686, 8.347], [8.222, 0.608, 12.013], [10.126, 6.37, 10.909], [8.639, 0.998, 10.542], [5.056, 1.026, 10.008], [9.852, 2.043, 10.642], [2.967, 1.622, 5.778], [2.766, 3.223, 5.467], [8.082, 9.222, 8.746], [2.188, 3.916, 7.836], [7.654, 7.857, 9.507], [0.858, 2.565, 10.744], [8.873, 7.211, 5.219], [7.969, 4.474, 8.213], [9.904, 9.843, 5.207], [2.728, 4.519, 6.421], [4.961, 3.339, 15.05], [0.227, 0.651, 5.748], [0.451, 7.987, 6.589], [4.494, 1.259, 5.285], [8.986, 5.415, 13.255], [9.06, 10.166, 9.637], [8.922, 4.669, 9.512], [2.907, 8.431, 9.133], [1.694, 1.734, 9.585], [7.708, 7.259, 11.984], [8.563, 2.838, 5.825], [1.582, 2.32, 12.14], [8.208, 5.837, 5.796], [7.488, 1.8, 9.644], [2.876, 1.287, 7.372], [5.714, 1.222, 13.807], [8.455, 3.114, 7.439], [5.592, 3.574, 5.691], [9.698, 7.724, 15.618], [9.53, 8.482, 6.035], [0.432, 0.506, 7.364], [6.58, 5.996, 5.748], [1.726, 0.815, 5.086], [2.798, 7.495, 10.504], [4.114, 5.325, 6.682], [0.811, 6.047, 8.375], [7.326, 1.817, 5.41], [8.511, 4.447, 14.511], [7.921, 5.14, 15.81], [4.728, 10.027, 10.644], [6.701, 7.765, 10.814], [1.43, 6.865, 7.123], [6.262, 2.457, 14.733], [1.761, 5.754, 5.972], [9.205, 6.639, 12.231], [0.874, 4.138, 10.273], [8.563, 4.352, 5.14], [5.46, 6.767, 10.604], [5.712, 1.647, 7.524], [4.349, 9.128, 9.334], [5.797, 2.002, 5.953], [6.053, 9.221, 11.289], [2.737, 7.598, 7.753], [9.898, 2.016, 5.444], [8.195, 3.06, 22.1], [9.669, 10.059, 23.485], [6.976, 1.381, 20.331], [9.67, 3.059, 23.485], [1.831, 8.309, 22.382], [6.862, 4.746, 20.206], [0.464, 4.807, 23.853], [2.944, 6.559, 22.097], [9.602, 6.335, 17.863], [5.665, 6.561, 21.903], [8.523, 1.311, 23.914], [3.272, 4.809, 23.912], [8.193, 6.562, 22.101], [3.977, 5.905, 17.573], [3.059, 0.085, 18.956], [0.127, 9.988, 19.804], [0.464, 8.31, 23.856], [7.259, 1.748, 15.823], [5.664, 10.06, 21.904], [6.056, 10.132, 19.767], [1.57, 2.956, 18.204], [0.137, 6.713, 19.786], [0.418, 3.059, 21.897], [5.712, 1.309, 23.86], [2.946, 3.06, 22.097], [8.524, 8.312, 23.914], [4.418, 3.058, 23.487], [1.568, 4.781, 20.195], [7.082, 1.311, 22.389], [3.271, 1.31, 23.91], [1.59, 6.633, 18.377], [4.584, 1.282, 19.44], [7.083, 4.81, 22.387], [1.18, 9.989, 18.044], [2.613, 4.777, 18.386], [0.195, 3.051, 19.745], [0.415, 10.058, 21.898], [6.798, 8.354, 20.246], [0.416, 6.56, 21.898], [8.525, 4.812, 23.913], [0.754, 6.69, 16.574], [7.08, 8.311, 22.39], [1.834, 4.808, 22.382], [6.8, 6.332, 18.016], [1.872, 10.161, 16.036], [0.496, 2.934, 16.414], [9.512, 3.364, 17.868], [4.415, 10.059, 23.488], [1.459, 8.388, 20.33], [7.408, 3.362, 13.871], [9.506, 8.393, 19.451], [8.119, 4.871, 18.472], [1.832, 1.31, 22.381], [9.669, 6.56, 23.485], [4.165, 4.228, 19.534], [5.713, 4.809, 23.858], [9.602, 1.27, 19.396], [4.416, 6.558, 23.488], [5.668, 3.059, 21.903], [8.229, 1.568, 17.706], [7.262, 10.328, 18.098], [1.699, 1.705, 15.38], [3.271, 8.309, 23.909], [4.334, 9.109, 19.331], [0.464, 1.31, 23.853], [1.65, 1.126, 20.236], [1.854, 8.106, 15.676], [6.942, 3.138, 18.172], [5.692, 3.007, 19.811], [2.943, 10.06, 22.098], [8.192, 10.06, 22.101], [5.712, 8.309, 23.863], [3.651, 10.22, 11.794], [9.82, 3.511, 14.812], [3.636, 3.532, 9.497], [4.041, 7.332, 12.805], [5.732, 9.332, 14.02], [9.781, 1.187, 16.451], [3.452, 0.192, 17.047], [3.325, 1.899, 13.694], [0.312, 9.873, 14.313], [8.234, 9.484, 14.376], [9.548, 4.818, 19.959], [7.899, 8.158, 17.225], [5.469, 5.706, 15.822], [3.183, 10.122, 14.374], [6.139, 8.06, 15.68], [9.095, 1.248, 14.042], [5.108, 6.695, 19.57], [2.158, 8.697, 12.938], [1.422, 4.832, 16.348]]}, "structure_after_r2SCAN": {"cell_angstrom": [10.5, 10.5, 29.0], "elements": "O O O Si O Si Si Si Si O O O Si O O Si O O Si O Si O O Si O Si O Si O Si O O O O O Si O O Si O Si O O O O O O Si O O O O O O O Si O Si Si Si Si O Si O O O O O Si O O O O Hf O Hf Hf O O O O O O O O O Hf Hf O O O Hf O Hf O O O O Hf O Hf O O O Hf O Hf Hf O O O O Hf Hf Hf O Hf Hf O Hf O O O Hf Hf Hf O O O Hf O Hf O O O O O O O O Hf O O O O O Sr O Pr O O Pr O O O Pr Sr O O Pr Pr Pr O", "tags": "1010011110010111110000110000100011111101010100100001000111101011010101002212212212222111212111222221221121112122122111121111221212211121211112221111111111111111111", "positions_angstrom": [[3.6, 5.053, 11.314], [8.64, 5.703, 7.366], [1.888, 9.722, 9.056], [5.654, 4.928, 6.557], [6.681, 10.021, 8.666], [6.29, 1.053, 8.897], [9.549, 8.753, 14.191], [3.991, 6.565, 11.32], [10.431, 5.355, 9.603], [6.353, 4.644, 8.003], [8.553, 8.902, 7.248], [9.99, 7.789, 12.908], [1.719, 0.686, 8.347], [8.052, 0.472, 11.88], [10.095, 6.463, 10.774], [8.622, 0.968, 10.513], [5.08, 1.034, 10.002], [9.848, 1.974, 10.871], [2.967, 1.622, 5.778], [2.766, 3.223, 5.467], [8.082, 9.222, 8.746], [2.188, 3.916, 7.836], [7.642, 7.856, 9.482], [0.829, 2.587, 10.734], [8.873, 7.211, 5.219], [7.969, 4.474, 8.213], [9.904, 9.843, 5.207], [2.728, 4.519, 6.421], [4.907, 3.308, 14.792], [0.227, 0.651, 5.748], [0.451, 7.987, 6.589], [4.494, 1.259, 5.285], [9.002, 5.304, 12.971], [9.1, 10.182, 9.573], [8.887, 4.662, 9.521], [2.905, 8.447, 9.118], [1.582, 1.75, 9.536], [7.636, 7.213, 11.927], [8.563, 2.838, 5.825], [1.761, 2.438, 11.999], [8.208, 5.837, 5.796], [7.535, 1.819, 9.582], [2.876, 1.287, 7.372], [5.657, 1.177, 13.584], [8.455, 3.114, 7.439], [5.592, 3.574, 5.691], [9.621, 7.826, 15.5], [9.53, 8.482, 6.035], [0.432, 0.506, 7.364], [6.58, 5.996, 5.748], [1.726, 0.815, 5.086], [2.791, 7.521, 10.486], [4.114, 5.325, 6.682], [0.811, 6.047, 8.375], [7.326, 1.817, 5.41], [8.448, 4.377, 14.214], [7.847, 5.118, 15.471], [4.697, 10.032, 10.596], [6.651, 7.743, 10.757], [1.43, 6.865, 7.123], [6.209, 2.431, 14.467], [1.761, 5.754, 5.972], [9.158, 6.631, 12.096], [0.796, 4.14, 10.241], [8.563, 4.352, 5.14], [5.422, 6.744, 10.495], [5.712, 1.647, 7.524], [4.343, 9.153, 9.263], [5.797, 2.002, 5.953], [5.984, 9.177, 11.247], [2.737, 7.598, 7.753], [9.898, 2.016, 5.444], [8.084, 3.042, 21.794], [9.558, 10.041, 23.178], [6.869, 1.356, 20.013], [9.559, 3.041, 23.178], [1.72, 8.29, 22.075], [6.749, 4.714, 19.917], [0.353, 4.789, 23.546], [2.833, 6.54, 21.791], [9.512, 6.283, 17.603], [5.554, 6.542, 21.597], [8.412, 1.292, 23.607], [3.161, 4.791, 23.605], [8.082, 6.544, 21.795], [3.855, 5.882, 17.248], [2.949, 0.008, 18.732], [0.0, 9.954, 19.524], [0.353, 8.291, 23.549], [7.211, 1.754, 15.563], [5.553, 10.041, 21.598], [5.947, 10.096, 19.467], [1.488, 2.93, 17.915], [0.042, 6.675, 19.494], [0.307, 3.04, 21.59], [5.602, 1.29, 23.554], [2.836, 3.041, 21.79], [8.413, 8.293, 23.607], [4.307, 3.04, 23.181], [1.469, 4.775, 19.887], [6.971, 1.292, 22.082], [3.16, 1.292, 23.604], [1.506, 6.626, 18.088], [4.458, 1.233, 19.188], [6.972, 4.792, 22.081], [1.061, 9.925, 17.766], [2.521, 4.753, 18.085], [0.11, 3.022, 19.46], [0.304, 10.04, 21.592], [6.711, 8.326, 19.917], [0.305, 6.541, 21.592], [8.414, 4.794, 23.606], [0.662, 6.673, 16.315], [6.969, 8.292, 22.084], [1.722, 4.789, 22.075], [6.702, 6.25, 17.722], [1.758, 10.154, 15.826], [0.39, 2.894, 16.161], [9.421, 3.33, 17.604], [4.304, 10.04, 23.182], [1.37, 8.391, 20.02], [7.341, 3.303, 13.558], [9.402, 8.356, 19.178], [8.023, 4.822, 18.222], [1.721, 1.291, 22.075], [9.558, 6.541, 23.178], [4.072, 4.23, 19.236], [5.602, 4.79, 23.551], [9.501, 1.247, 19.134], [4.305, 6.54, 23.181], [5.557, 3.04, 21.597], [8.133, 1.532, 17.476], [7.172, 10.286, 17.808], [1.604, 1.655, 15.159], [3.16, 8.291, 23.603], [4.248, 9.031, 19.027], [0.353, 1.292, 23.546], [1.534, 1.108, 19.939], [1.747, 8.06, 15.314], [6.84, 3.105, 17.892], [5.569, 2.971, 19.513], [2.832, 10.041, 21.791], [8.081, 10.042, 21.794], [5.601, 8.291, 23.556], [3.574, 10.21, 11.697], [9.732, 3.42, 14.539], [3.563, 3.488, 9.588], [4.089, 7.358, 12.75], [5.613, 9.302, 13.852], [9.701, 1.132, 16.23], [3.33, 0.207, 16.838], [3.319, 1.831, 13.588], [0.209, 9.91, 14.065], [8.124, 9.472, 14.201], [9.45, 4.785, 19.709], [7.809, 8.117, 17.038], [5.396, 5.719, 15.53], [3.166, 10.065, 14.248], [6.046, 8.039, 15.538], [8.965, 1.21, 13.861], [5.042, 6.652, 19.259], [2.091, 8.624, 12.873], [1.266, 4.813, 16.05]]}, "notes_on_the_results": {"known_limit": "Where our DFT code holds a lanthanide's 4f shell in the core, it uses pslibrary's PAW files with an added f projector. That projector was set by agreement with VASP, so a repeat in VASP isn't wholly independent. "}, "run_times": ["melt and quench of 2 cells with the learned potential PET-MAD, 64 runs (163 atoms): 2,326 to 5,967 s each on 4 vCPUs (AMD EPYC, Intel Xeon).", "r²SCAN relaxation in our DFT code, 128 runs (163 atoms): 181 to 1,067 s each on 16 vCPUs (AMD EPYC, Intel Xeon).", "HSE06 single point in our DFT code, 4 runs (163 atoms): 485 to 1,467 s each on 16 vCPUs (AMD EPYC, Intel Xeon)."]}